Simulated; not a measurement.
{"what": "The passage of one B atom through monolayer h-BN with a single N vacancy.", "series": ["Non-metal atoms through monolayer h-BN with a single N vacancy (the atom changes)", "B atoms through openings in monolayer h-BN (the opening changes)"], "method": "Plane-wave PAW DFT in VASP 6.6.1, with Gaussian smearing of 0.01 eV, and a correction of the energy for the cell's dipole. Structures, and every value that names no other method, are from r²SCAN+rVV10 on Γ alone, at its own lattice constant. Structures, paths and vibrations are on quicker settings (450 eV, coarser grids and softer datasets), and the values under energies are single points at 500 eV. At each minimum and top the next lower total moment was tried too. So was the next higher, if the free guest and the empty sheet have that much, if moments were opposed, or if the gap for turning a spin was under 1.2 eV. Where a low-lying state had two or more unpaired electrons on separate atoms, one start with those opposed was tried as well. The values of HSE06+D3(BJ), rev-vdW-DF2, RPBE+D3(0) are single points at those structures, from r²SCAN+rVV10's lowest spin state and any of another total within 0.4 eV, and not their own minima or saddles. D3 is added by the library dftd3, with no three-body term. The periodic cell is neutral, with one guest, and the sheet free-standing, with no substrate or field. Spin is collinear, with no spin–orbit coupling. Energies are static, with no zero-point or thermal terms, except where they say so.", "search": "The learned potential PET-MAD-S 1.6 proposed the structures: it dropped the atom on up to ten spots of each face (or of one, where they're alike) and put it at 16 random places in the sheet, all within 2.3 Å of the defect's middle, and relaxed 1 way through, of which 1 had its minima relaxed in DFT. The minima and tops given here were then relaxed in r²SCAN+rVV10, with every atom free and the cell fixed, by our own optimiser. A hop's images were roughly relaxed across it, each with a spring to its proposed place, and its saddle was then converged with no spring. A saddle's order was tested only in the guest's own vibrations. The atom was also dropped into the widest channel in r²SCAN+rVV10 itself, and straight over the potential's best landing if that lay within the sheet and no other drop had reached it. The path is the lowest over all those hops, which may be joined through copies by symmetry. Hops that looked far lower than the highest weren't climbed. No path was tried on which the atom stays behind in place of one of the sheet's, or carries one away, so a lower route may exist.", "lab_check": "This kind missed its only measured barrier: r²SCAN+rVV10 gives 4.2 eV for H through flat graphene, four times the 1.0 eV that one lab infers for it (Sun et al., arXiv:1912.09220), perhaps of another process. H's binding to graphene is within 3% of a value inferred from its lifetime on graphite, and Si's bond in graphene's vacancy within 4% of its imaged length. Six of seven observed sites or moments are right. The exception is H on h-BN, which is seen on B in a thin film, and here rests unbonded. Nothing is checked for the chalcogenides, or for a barrier at a defect.", "known_errors": "The search can miss a lower path or minimum. Two random cases that were searched again, harder and from another seed, gave the same within 1 meV, which is too few to say how often. The cell's size is still untested for atoms. The other functionals are at the main one's lattice constant, so part of their spread is strain. In graphene and h-BN, RPBE gains about 0.8 eV for each Å by which the sheet's bonds lengthen in all, which can be most of a low barrier, and rev-vdW-DF2 a third of that. ", "definitions": "A minimum counts if the guest has pulled none of the sheet's atoms from its place and lies within 3.1 Å of the defect's axis, or else only where no other was found. A landing is the lowest such one that an atom dropped from that side relaxed into, which can lie within the sheet, or any lower one on the paths at over 0.5 Å from the middle on that side, if the way from there has the same top. A barrier is the path's top over that landing, so it leaves out the energy to get away again afterwards. The binding energy is the free atom's and the empty sheet's, less that of the deepest minimum that counts, which needn't lie on the path. A height is over the sheet's middle plane, as that lies about the atom. ", "empty_sheet": {"cell": "B36N35", "lattice_constant_A": 2.498, "faces_are_alike": false, "widest_straight_channel_radius_to_the_nuclei_A": 1.39, "buckling_A": 0.51, "cell_moment_muB": {"r²SCAN+rVV10": 1.0, "HSE06+D3(BJ)": 1.0, "rev-vdW-DF2": 1.0, "RPBE+D3(0)": 1.0}, "gap_between_the_cells_levels_at_Γ_eV": {"r²SCAN+rVV10": 1.53, "HSE06+D3(BJ)": 1.85}, "about": "It was relaxed from the lowest form that an earlier search, in our DFT code, had found from starts near the plain cut. One whose atoms have hopped to other sites could be lower.", "largest_move_as_the_opening_relaxed_A": 0.36}, "free_atom_moment_muB": {"r²SCAN+rVV10": 1.0, "HSE06+D3(BJ)": 1.0, "rev-vdW-DF2": 1.0, "RPBE+D3(0)": 1.0}, "outcome": "In r²SCAN+rVV10 the top lies 6.8 eV under the free atom, so the barrier and any rate are only those of moving between two bound sites, and not of getting free. In r²SCAN+rVV10 the opening holds the atom 6.3 eV more tightly than the perfect sheet's face does, so getting away costs more than passing. The guest is one of the sheet's own elements, so it can fill an empty site, or change places with one of the sheet's atoms. Only its own passage was searched, and such an exchange may be far easier, so no rate is given.", "energies": {"barrier_from_above_eV": {"r²SCAN+rVV10": 0.21, "HSE06+D3(BJ)": 0.12, "rev-vdW-DF2": 0.3, "RPBE+D3(0)": 0.43}, "barrier_from_below_eV": {"r²SCAN+rVV10": 0.21, "HSE06+D3(BJ)": 0.12, "rev-vdW-DF2": 0.3, "RPBE+D3(0)": 0.43}, "binding_energy_eV": {"r²SCAN+rVV10": 6.96, "HSE06+D3(BJ)": 7.24, "rev-vdW-DF2": 6.78, "RPBE+D3(0)": 6.42}, "top_over_the_free_atom_eV": {"r²SCAN+rVV10": -6.76, "HSE06+D3(BJ)": -7.12, "rev-vdW-DF2": -6.47, "RPBE+D3(0)": -5.98}, "deepest_minimum_over_an_adatom_on_the_perfect_sheet_eV": {"r²SCAN+rVV10": -6.33, "HSE06+D3(BJ)": -6.65, "rev-vdW-DF2": -6.12, "RPBE+D3(0)": -5.85}, "top_over_an_adatom_on_the_perfect_sheet_eV": {"r²SCAN+rVV10": -6.12, "HSE06+D3(BJ)": -6.53, "rev-vdW-DF2": -5.81, "RPBE+D3(0)": -5.42}}, "agreement": {"barrier_from_above": "The 4 functionals span 0.31 eV (148% of r²SCAN+rVV10's value), and agree on the sign.", "binding_energy": "The 4 functionals span 0.82 eV (12% of r²SCAN+rVV10's value), and agree on the sign.", "top_over_the_free_atom": "The 4 functionals span 1.14 eV (17% of r²SCAN+rVV10's value), and agree on the sign.", "note": "At the top the sheet's bonds are 0.40 Å shorter in all than at the landing. By a fit across our cases, that alone raises RPBE+D3(0)'s value by about 0.3 eV, as the sheet isn't at its own lattice constant, so the spread here isn't that of the fully relaxed methods."}, "the_guest's_vibrations_per_cm": {"about": "Harmonic, and negative where imaginary. The sheet is held still, so the top's lowest, which is taken as the one along the path, can be real. Those under about 100, or 200 for H, are within the noise.", "at_the_landing_from_above": [494, 1000, 1000], "at_the_top": [381, 1084, 1100]}, "what_zero_point_energy_would_add_to_the_barrier_eV": -0.02, "landing_from_above": {"height_A": 0.57, "nearest_neighbours_A": {"B": [1.63, 1.63, 1.63]}, "moment_in_the_guest's_paw_sphere_muB": 0.0, "guest_bader_charge_e": 0.3, "largest_move_of_a_sheet_atom_A": 1.03, "cell_moment_muB": 0, "gap_between_the_cells_levels_at_Γ_eV": {"r²SCAN+rVV10": 1.83, "HSE06+D3(BJ)": 2.84}}, "landing_from_below": {"height_A": -0.57, "nearest_neighbours_A": {"B": [1.63, 1.63, 1.63]}, "moment_in_the_guest's_paw_sphere_muB": 0.0, "guest_bader_charge_e": 0.35, "largest_move_of_a_sheet_atom_A": 0.84, "cell_moment_muB": 0, "gap_between_the_cells_levels_at_Γ_eV": {"r²SCAN+rVV10": 1.83, "HSE06+D3(BJ)": 2.84}}, "top_of_the_path": {"height_A": 0.0, "nearest_neighbours_A": {"B": [1.58, 1.59, 1.59]}, "moment_in_the_guest's_paw_sphere_muB": 0.0, "guest_bader_charge_e": 0.79, "largest_move_of_a_sheet_atom_A": 0.5, "cell_moment_muB": 0, "gap_between_the_cells_levels_at_Γ_eV": {"r²SCAN+rVV10": 1.82, "HSE06+D3(BJ)": 2.86}, "energy_of_deforming_the_sheet_alone_eV": 1.53}, "path": {"about": "From above to below, in r²SCAN+rVV10 on the quicker settings. Energies count from the landing from above, and the images' include the smearing's entropy. Images are only roughly relaxed, on springs, and can lie a few per cent over a saddle. Of two humps in a hop that mirror each other only one was climbed.", "steps": [{"minimum_eV": 0.0, "height_A": 0.57, "nearest_neighbours_A": {"B": [1.63, 1.63, 1.63]}}, {"hop": "climbed", "top_eV": 0.24, "images_height_A": [0.57, 0.26, -0.0, -0.26, -0.57], "images_eV": [0.0, 0.14, 0.24, 0.14, 0.0], "images_cell_moment_muB": [0.0, 0.0, 0.0, 0.0, 0.0]}, {"minimum_eV": 0.0, "height_A": -0.57, "nearest_neighbours_A": {"B": [1.63, 1.63, 1.63]}}], "crosses_this_far_from_the_axis_A": 0.0}, "structures": {"about": "Cartesian positions in Å, from r²SCAN+rVV10, of the guest and then of 24 of the sheet's atoms about its way.", "cell": [[14.99, 0.0, 0.0], [-7.495, 12.982, 0.0], [0.0, 0.0, 14.0]], "empty": ["B -1.09 0.70 0.12", "B -2.47 2.87 -0.01", "N -1.21 2.14 -0.03", "B 1.24 -3.60 -0.14", "B 0.00 -1.43 -0.36", "N 1.23 -2.14 -0.18", "B 1.09 0.70 0.12", "N 2.39 0.00 0.15", "B 0.00 2.91 -0.06", "N 1.21 2.14 -0.03", "N 0.00 4.34 -0.09", "B 2.47 -1.44 0.01", "N 3.73 -2.15 0.04", "B 3.68 0.71 0.13", "B 2.47 2.87 -0.01", "N 3.72 2.15 0.08", "N -3.73 -2.15 0.04", "B -3.68 0.71 0.13", "N -2.39 0.00 0.15", "N -3.72 2.15 0.08", "B -1.24 -3.60 -0.14", "N 0.00 -4.33 -0.16", "B -2.47 -1.44 0.01", "N -1.23 -2.14 -0.18"], "landing_from_above": ["B 0.00 0.00 0.99", "B -1.38 0.80 0.65", "B -2.52 2.91 0.10", "N -1.30 2.21 0.38", "B 1.26 -3.64 0.10", "B 0.00 -1.59 0.65", "N 1.27 -2.23 0.38", "B 1.38 0.80 0.66", "N 2.56 0.02 0.38", "B 0.00 2.89 0.31", "N 1.30 2.21 0.38", "N 0.00 4.32 0.08", "B 2.50 -1.45 0.32", "N 3.74 -2.16 0.09", "B 3.78 0.73 0.10", "B 2.52 2.91 0.10", "N 3.76 2.17 0.02", "N -3.74 -2.16 0.08", "B -3.78 0.73 0.09", "N -2.56 0.02 0.37", "N -3.76 2.17 0.01", "B -1.26 -3.64 0.10", "N 0.00 -4.34 0.01", "B -2.50 -1.45 0.31", "N -1.27 -2.23 0.38"], "landing_from_below": ["B 0.00 0.00 -0.99", "B -1.38 0.80 -0.66", "B -2.52 2.91 -0.11", "N -1.30 2.21 -0.38", "B 1.26 -3.64 -0.09", "B 0.00 -1.59 -0.65", "N 1.27 -2.23 -0.37", "B 1.38 0.80 -0.65", "N 2.56 0.02 -0.38", "B 0.00 2.89 -0.32", "N 1.30 2.21 -0.38", "N 0.00 4.32 -0.09", "B 2.50 -1.45 -0.31", "N 3.74 -2.16 -0.08", "B 3.78 0.73 -0.10", "B 2.52 2.91 -0.10", "N 3.76 2.17 -0.02", "N -3.74 -2.16 -0.08", "B -3.78 0.73 -0.10", "N -2.56 0.02 -0.38", "N -3.76 2.17 -0.02", "B -1.26 -3.64 -0.09", "N 0.00 -4.34 0.00", "B -2.50 -1.45 -0.31", "N -1.27 -2.23 -0.37"], "top_of_the_path": ["B 0.00 0.00 0.00", "B -1.35 0.79 -0.29", "B -2.53 2.92 -0.20", "N -1.28 2.22 -0.22", "B 1.26 -3.66 0.10", "B 0.00 -1.58 0.06", "N 1.27 -2.23 0.14", "B 1.36 0.80 0.23", "N 2.56 0.02 0.26", "B 0.00 2.89 -0.04", "N 1.29 2.22 0.15", "N 0.00 4.33 -0.04", "B 2.50 -1.44 0.20", "N 3.75 -2.16 0.16", "B 3.79 0.73 0.20", "B 2.53 2.92 0.14", "N 3.77 2.18 0.17", "N -3.75 -2.17 -0.13", "B -3.79 0.73 -0.22", "N -2.56 0.01 -0.27", "N -3.77 2.18 -0.22", "B -1.27 -3.66 0.00", "N 0.00 -4.36 0.05", "B -2.50 -1.45 -0.15", "N -1.27 -2.23 -0.03"]}, "run_times": ["r²SCAN+rVV10 relaxations of the perfect sheet's unit in VASP, at eight lattice constants (2 atoms): 412 s on 8 vCPUs (AMD EPYC).", "r²SCAN+rVV10 relaxation in VASP, with any trials of other spin states, 7 runs (71 to 72 atoms): 1,248 to 11,710 s each on 16 vCPUs (AMD EPYC, Intel Xeon).", "a search for resting places and paths, by the learned potential PET-MAD-S 1.6 (72 atoms): 176 s on 8 vCPUs (AMD EPYC).", "r²SCAN+rVV10 relaxation of one image across its path, in VASP, 3 runs (72 atoms): 538 to 1,229 s each on 16 vCPUs (AMD EPYC).", "r²SCAN+rVV10 search for a saddle in VASP, with the guest's vibrations and any trials of other spin states there (72 atoms): 1,452 s on 16 vCPUs (Intel Xeon).", "single points in VASP, with any trials of other spin states, by r²SCAN+rVV10, rev-vdW-DF2, RPBE+D3(0), 4 runs (71 to 72 atoms): 803 to 1,473 s each on 16 vCPUs (AMD EPYC, Intel Xeon).", "single points in VASP, with any trials of other spin states, by r²SCAN+rVV10, HSE06+D3(BJ), 4 runs (71 to 72 atoms): 430 to 668 s each on 32 vCPUs (AMD EPYC).", "single points in VASP, with any trials of other spin states, by r²SCAN+rVV10 (71 atoms): 803 s on 16 vCPUs (Intel Xeon).", "the guest's vibrations by finite differences, in r²SCAN+rVV10, in VASP (72 atoms): 417 s on 16 vCPUs (Intel Xeon).", "single points in VASP, with any trials of other spin states, by r²SCAN+rVV10, rev-vdW-DF2, RPBE+D3(0) (1 atoms): 561 s on 8 vCPUs (AMD EPYC).", "single points in VASP, with any trials of other spin states, by r²SCAN+rVV10, HSE06+D3(BJ) (1 atoms): 207 s on 8 vCPUs (AMD EPYC).", "single points in VASP, with any trials of other spin states, by r²SCAN+rVV10 (1 atoms): 112 s on 8 vCPUs (AMD EPYC)."]}